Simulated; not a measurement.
{"formula": "BaCaCoF6", "space_group": "P-31c", "property": "effective masses", "method": {"name": "r²SCAN+U without spin–orbit coupling or phonons, as the bare bands' conductivity masses, averaged over each edge's carriers at 300 K", "program": "The DFT code and BoltzTraP2 26.3.1"}, "notes": ["A carrier's mass is the harmonic mean over directions.", "The distance to the next band is the least at one k-point, among the states within 0.1 eV of the edge.", "A density-of-states mass is that of one band with both spins which would hold as many carriers.", "The moments are held in their order, which a real crystal may have lost at 300 K. Another order, even of nearly the same energy, can halve or double a heavy mass.", "Values are capped at 50 mₑ. A heavier mass is only rough, and the interpolation's noise can make it far too light.", "These masses can depend strongly on the U, and with the same U two codes differed by a quarter in one of our tests. Real carriers in such a crystal may hop as small polarons, which are left out.", "The remaining notes are on the crystal's structure and ground state.", "In our tests on five chlorides and bromides, the gap in r²SCAN with a U was up to 1.5 eV too narrow. We have tested no fluoride, whose gap may be several eV too narrow.", "r²SCAN+U can choose the wrong magnetic order, or give one to a crystal that really has none."], "caution": "Some of these results are doubtful; see the notes after them.", "structure": {"cell": {"a": 5.691, "c": 10.96}, "sites": [["Ba", "2b", 0, 0, 0], ["Ca", "2c", "1/3", "2/3", 0.25], ["Co", "2d", "2/3", "1/3", 0.25], ["F", "12i", 0.0252, 0.3758, 0.6456]], "relaxed_in": "r²SCAN+U (U = 2.3 eV on Co)", "starting_structure": "a calculated one from the Alexandria database"}, "values": {"electron_mass_mₑ": "over 50", "electron_masses_by_direction_mₑ": {"in the ab plane": "over 50", "along c": "over 50"}, "electron_density_of_states_mass_mₑ": 34, "effective_density_of_conduction_states_at_300_K_per_cm3": 5e+21, "conduction_bottom_at": "M", "distance_to_the_next_conduction_band_of_its_spin_eV": 0.0, "distance_to_the_conduction_bottom_of_the_other_spin_eV": 0.56, "hole_mass_mₑ": "over 50", "hole_masses_by_direction_mₑ": {"in the ab plane": "over 50", "along c": "over 50"}, "hole_density_of_states_mass_mₑ": 32, "effective_density_of_valence_states_at_300_K_per_cm3": 4.6e+21, "valence_top_at": "Γ", "distance_to_the_next_valence_band_of_its_spin_eV": 0.0, "distance_to_the_valence_top_of_the_other_spin_eV": 0.88}, "ground_state": {"method": "r²SCAN+U", "program": "dft", "energy_above_hull_meV_per_atom": 75, "magnetic_order": "ferromagnetic", "kind_of_order_is_decided_in_this_method": false}, "notes_on_the_results": {"notes": ["Electrons, whose edge lies at M: 1200 mₑ in the ab plane and 1600 along c, with a harmonic mean of 1300. Their density-of-states mass, that of one band with both spins which would hold as many carriers as all their valleys do, is 34.1 mₑ. At the edge's own wavevector, the next band of its spin lies 0.01 eV higher. Among the states within 0.1 eV of the edge, that vertical distance falls to zero. The other spin's edge lies about 0.56 eV higher.", "The valence band comes within 0.02 eV of its top at M too.", "Holes, whose edge lies at Γ: 140 mₑ in the ab plane and 88 along c, with a harmonic mean of 120. Their band comes within 0.02 eV of that edge at M, where the gap counts as direct. Their density-of-states mass, that of one band with both spins which would hold as many carriers as all their valleys do, is 32.5 mₑ. Two bands of one spin meet at the edge. The other spin's edge lies about 0.88 eV lower.", "The interpolation failed our checks on a uniform k-mesh of 256 points, so these masses are from one of 1,800, with any finer points near the band edges.", "The remaining notes are on the crystal's structure and ground state.", "The magnetic order is undecided, since the lowest states are too close to rank with confidence."], "on_the_method": {"known_error": "We have no test on magnets or on bands as narrow as its electrons' and holes', whose masses depend strongly on the functional and the U, and whose real carriers often hop as small polarons."}}, "run_times": {"this_property": ["r²SCAN+U single point with band energies, 15 runs (18 atoms, 196 k-points, spin-polarised): from 15 s (bands at 1 k-point) to 78 s (bands at 320 k-points) on 16 vCPUs (AMD EPYC), summing to 10 min.", "BoltzTraP2, band interpolation and Boltzmann transport, 3 runs (18 atoms, 6 bands): from 4 s (38 irreducible k-points) to 25 s (451 irreducible k-points) on 4 vCPUs (AMD EPYC), summing to 33 s.", "Together these used 2.8 vCPU-hours."]}}